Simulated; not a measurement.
{"material": "amorphous Hf₀.₉Sc₀.₁O₁.₉₅ on GaN", "family": "amorphous insulators on GaN and silicon carbide", "design": {"channel": "GaN", "host": "Hf", "guest": "Sc", "share": 0.1, "nitrogen": 0}, "what": "band alignment of amorphous Hf₀.₉Sc₀.₁O₁.₉₅ on GaN(0001)", "method": "The line-up is the mean of 10 stacks in r²SCAN, and the insulator's edges are the median of 6 vibrating cells in dielectric-dependent PBE0. All were quenched with the learned potential PET-MAD. The channel's edges are HSE06's, with spin–orbit coupling. The code is our DFT code, but for the channel's lattice and spin–orbit shift and the permittivity, which are VASP's. The interfaces are abrupt, with no interlayer. A stack has a gap if r²SCAN gives it over 0.3 eV at its one k-point. The others are averaged in, and the barriers are unsound if they are the majority. The optical permittivity is from r²SCAN in VASP.", "check_against_measurements": {"summary": "Barriers for holes were compared with 18 photoemission values from three groups, mostly of simple oxides on GaN. A change of insulator within one group's values was 0.63 eV off, against 1.03 eV for predicting no change, but among the metal oxides alone it was hardly better than predicting no change. Barriers for electrons failed the same check (1.6 eV off, no better than no change), and oxynitrides, the interface's own dipole and the other properties are unchecked.", "properties": {"barrier for holes": {"bar": "missed, with an error in a change of 0.63 eV, where 0.5 was allowed and predicting no change gives 1.03", "least_change_taken_as_resolved": "0.65 eV"}}, "failed": {"barrier for electrons": "an error in a change of 1.63 eV, against a bar of 0.50 and 1.60 for predicting no change"}}, "known_limit": "Against 12 measured cases on GaN and SiC, ten of this method's conduction edges were within about 0.8 eV, as often high as low. MgO's was about 3 eV too low, and that of an oxide of Al and Ti 1.5 eV too high. So a change in the barrier for electrons between insulators was no better than predicting none.", "caveats": ["By our own rule, a cell is partly crystallised if its cations' strongest Bragg peak is over half a perfect crystal's. Glassy ones have 0.15 to 0.4 of it, and some lie between.", "The hybrid's gaps of these glasses can miss those of real films by about 2 eV either way. Silica's is 9.9 eV against a measured 8.9 (Afanas'ev and Stesmans, 2000), and MgO's barriers on GaN are 2.3 eV for holes and 0.1 for electrons, against a measured 1.2 and 2.8 (Supardan and colleagues, 2019)."], "against_photoemission": "This very pair wasn't compared. In the check's HfO₂ on GaN, the barrier for holes is 0.31 eV above the median of 2 series of measurements (whose values span 1.3 eV). This design may miss by another amount.", "percent_of_stacks_with_a_gap": 100.0, "channel_gap_ev": 3.154, "values": {"electron_barrier_ev": 1.734, "hole_barrier_ev": 1.171, "insulator_gap_ev": 6.06, "density_g_cm3": 8.464, "optical_permittivity": 4.087}, "standard_errors_of_sampling": {"electron_barrier_ev": 0.085, "hole_barrier_ev": 0.092, "insulator_gap_ev": 0.1, "density_g_cm3": 0.106, "optical_permittivity": 0.057}, "partly_crystallised_but_counted_with_the_rest": {"stacks": "1 of 10", "cells_of_the_glass": "0 of 6"}, "definitions": "The barrier for holes is the channel's valence edge less the insulator's, and that for electrons is the insulator's conduction edge less the channel's. By our own rule, the glass's valence edge passes over one filled level for every 20 anions, which in oxides usually puts it 0.2 to 0.7 eV under the highest, and with nitrogen can put it further. Its conduction edge passes over up to as many empty levels that are spread over fewer than ten atoms.", "run_times": ["r²SCAN and HSE06 on the channel's crystal in our DFT code (4 atoms): 11 s on 16 vCPUs (Intel Xeon).", "melt, quench and vibrations of the glass with PET-MAD, 6 runs (106 atoms): 2,211 to 2,326 s each on 4 vCPUs (AMD EPYC).", "r²SCAN relaxation of the glass in our DFT code, 6 runs (106 atoms): 157 to 809 s each on 16 vCPUs (AMD EPYC, Intel Xeon).", "levels of the glass in our DFT code, once with HSE06 and twice with dielectric-dependent PBE0, 6 runs (106 atoms): 526 to 819 s each on 16 vCPUs (AMD EPYC, Intel Xeon).", "melt and quench of the insulator on the channel with PET-MAD, 10 runs (283 atoms): 843 to 2,110 s each on 16 vCPUs (AMD EPYC, Intel Xeon).", "r²SCAN relaxation of the stack in our DFT code, 10 runs (373 atoms): 414 to 1,133 s each on 16 vCPUs (AMD EPYC, Intel Xeon)."]}